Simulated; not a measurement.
{"formula": "Ti7TaC8", "space_group": "Fm-3m", "property": "lattice thermal conductivity", "of": {"temperature_K": 300}, "method": {"name": "the phonons' Boltzmann equation with three-phonon, four-phonon and isotope scattering but none by electrons, and wave-like tunnelling between branches, on forces from r²SCAN", "program": "The DFT code, phono3py 4.13 and FourPhonon 1.3, with our own scripts for the force constants", "known_error": "In our test on six metals, against the lattice's part in published calculations that have the electrons' scattering, three came within 15% and three were about 2 to 4 times too high, and four carbides and nitrides that we checked for their high values were 4 to 9 times too high."}, "notes": ["The conductivity is the ordered model's. Scattering by disorder is left out, so the disordered alloy's may be several times lower, above all where it mixes unlike masses.", "The conductivity is a mean over directions, for the perfect lattice as it is at 0 K, whether or not that survives to this temperature.", "The force constants were fitted to the forces in 40 randomly displaced supercells, without the long-range forces of Born charges, which need a gap.", "In r²SCAN the crystal has no gap, or one of under 0.1 eV. Heat that electrons carry, which is most of a good metal's, is left out, and so is their scattering of phonons. In our test, InAs, InSb and black phosphorus, whose calculated gaps are under 0.1 eV, came within 13% of their measured conductivities. Cu, TiC and θ-TaN came within 15% of the lattice's part in published calculations that have that scattering, but W was 4 times as high. Al was about 2 to 3.5 times as high as published even without it. TiN, HfN, TaC and NbC, which were checked for their high values, were 4 to 9 times as high as published lattice parts.", "The strongest bonds set the cubic forces' share, which says little of a loosely held atom.", "The carriers' medians are weighted by the heat that each mode carries, and that of the free path needn't be the product of the other two. These medians follow whichever modes still carry the heat, so more scattering can raise them.", "Branches are counted from the lowest at each wavevector.", "The phonons' mesh has 343 wavevectors, and a listed mode's share of the heat is that of all its equivalent wavevectors together. The modes nearest Γ also stand for the longer waves that the mesh misses, so their shares, and those of the lowest frequencies, depend on the mesh.", "Tunnelling between branches is in the conductivity, and is left out of the shares of the heat and of the medians. Tunnelling isn't calculated again for any figure in grains, with one isotope or without four-phonon scattering.", "The grains' walls are taken to scatter every phonon.", "This cell is nearly made up of copies of a smaller one, whose branches it folds together, so tunnelling's share isn't settled. In our test, on structures that a learned potential relaxed and with its forces, practically pure MgO, Si and AlN in cells of 16 to 64 atoms got 11 to 25% less conductivity than in their own cells, and up to 22% of it counted as tunnelling, against under 1%.", "The heat capacity and the diffusivity too are the vibrations' alone.", "The supercells' electrons are smeared by 0.2 eV, which weakens any anomaly that comes from the Fermi surface.", "Wavevectors q are in the reciprocal axes of the conventional cell.", "The values leave out spin–orbit coupling."], "values": {"conductivity_W_per_m_K": 26, "isotopically_pure_conductivity_W_per_m_K": 27, "conductivity_in_100_nm_grains_W_per_m_K": 13, "lattice_thermal_diffusivity_mm2_per_s": 9.3, "isochoric_heat_capacity_MJ_per_m3_K": 2.78, "heat_carriers": {"median_free_path_nm": 93, "median_speed_km_per_s": 4.7, "median_lifetime_ps": 19, "percent_of_heat_capacity_that_carries_half_the_heat": 0.95}, "frequency_below_which_heat_is_carried_cm-1": {"50%": 96, "90%": 370}, "percent_of_heat_by_frequency_cm-1": {"0 to 100": 52, "100 to 200": 20, "200 to 300": 12, "300 to 400": 8, "400 to 500": 1, "500 to 600": 3, "over 600": 3}, "percent_of_heat_by_branch": {"1": 16, "2": 27, "3": 27, "4": 1, "5": 1, "6": 3, "7 to 48": 24}, "modes_that_carry_the_most_heat": [{"branch": 3, "at": "q = (1/7, 1/7, 1/7)", "equivalent_wavevectors": 8, "frequency_cm-1": 85, "speed_km_per_s": 8.2, "lifetime_ps": 63, "percent_of_heat": 17.4}, {"branch": 2, "at": "q = (2/7, 2/7, 0)", "equivalent_wavevectors": 12, "frequency_cm-1": 84, "speed_km_per_s": 4.9, "lifetime_ps": 54, "percent_of_heat": 6.2}, {"branch": 2, "at": "q = (1/7, 1/7, 1/7)", "equivalent_wavevectors": 8, "frequency_cm-1": 53, "speed_km_per_s": 5.3, "lifetime_ps": 41, "percent_of_heat": 4.8}, {"branch": 1, "at": "q = (1/7, 1/7, 1/7)", "equivalent_wavevectors": 8, "frequency_cm-1": 53, "speed_km_per_s": 5.3, "lifetime_ps": 41, "percent_of_heat": 4.8}, {"branch": 1, "at": "q = (2/7, 0, 0)", "equivalent_wavevectors": 6, "frequency_cm-1": 61, "speed_km_per_s": 5.2, "lifetime_ps": 53, "percent_of_heat": 4.2}, {"branch": 2, "at": "q = (2/7, 0, 0)", "equivalent_wavevectors": 6, "frequency_cm-1": 61, "speed_km_per_s": 5.2, "lifetime_ps": 53, "percent_of_heat": 4.2}, {"branch": 2, "at": "q = (3/7, 1/7, 1/7)", "equivalent_wavevectors": 24, "frequency_cm-1": 96, "speed_km_per_s": 4.4, "lifetime_ps": 22, "percent_of_heat": 3.6}, {"branch": 3, "at": "q = (2/7, 2/7, 0)", "equivalent_wavevectors": 12, "frequency_cm-1": 127, "speed_km_per_s": 5.6, "lifetime_ps": 18, "percent_of_heat": 2.8}], "heat_capacity_weighted_anharmonic_linewidth_percent_of_frequency": 0.52, "cubic_forces_at_classical_thermal_displacements_percent_of_harmonic": 9, "four_phonon_percent_of_heat_carrying_phonons_scattering": 2, "tunnelling_percent_of_conductivity": null}, "structure": {"cell": {"a": 8.693}, "sites": [["Ti", "4a", 0, 0, 0], ["Ti", "24d", 0, 0.25, 0.25], ["Ta", "4b", 0.5, 0.5, 0.5], ["C", "8c", 0.25, 0.25, 0.25], ["C", "24e", 0.2489, 0, 0]], "relaxed_in": "r²SCAN", "starting_structure": "an ordered model of a disordered alloy, made by putting other elements into a structure from the Materials Project or the Crystallography Open Database and relaxing it with the learned potential PET-OMat"}, "ground_state": {"method": "r²SCAN", "program": "dft", "energy_above_hull_meV_per_atom": 0, "magnetic_order": "none"}, "notes_on_the_results": {"notes": ["The conductivity would be 2% higher without four-phonon scattering, and 1% lower in the relaxation-time approximation.", "Our own correction for the longest sound waves, which phono3py's mesh samples poorly, gives 18% of the conductivity.", "A separate calculation of its harmonic spectrum, by frozen waves, found no imaginary mode at its own wavevectors."]}, "run_times": {"this_property": ["Drawing of randomly displaced supercells: 1 s on 4 vCPUs (Intel Xeon).", "r²SCAN single point, 44 runs: from 21 s (48 atoms, 36 k-points) to 1.7 min (80 atoms, 4×4×4 k-mesh) on 16 vCPUs (AMD EPYC), summing to 30 min.", "phono3py and FourPhonon, phonon Boltzmann transport with three-phonon scattering and randomly sampled four-phonon processes, after a fit of force constants to given forces (16 atoms, 343 three-phonon q-points): 44 s on 16 vCPUs (AMD EPYC).", "Together these used 8.1 vCPU-hours."]}}